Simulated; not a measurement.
{"formula": "KCdVCl6", "space_group": "Cc", "property": "electric field gradients and quadrupole couplings", "method": {"name": "r²SCAN+U+rVV10 (U = 1 eV on V)", "program": "dft", "known_error": "In our tests on 74 crystals, none a known magnet or with a U, 83 quadrupole couplings lay typically 10% from the measured ones, but small ones can be far off, and in four salts with nearly degenerate d orbitals Fe's Mössbauer splittings were mostly 1.6 to 3 times too large."}, "notes": ["The gradients are for atoms at rest. Vzz is the tensor's principal value of largest size. A coupling is the size of eQVzz/h, for the isotope's tabulated quadrupole moment Q (Stone, IAEA, INDC(NDS)-0833, 2021). A site's number counts its element's sites in the structure's order.", "The gradients are those of the magnetic state, whose order, uneven filling of the orbitals or slight distortion can give a site a gradient or an asymmetry that the structure's symmetry forbids. Where it makes a site's atoms differ, the largest is given. An NQR line leaves out the hyperfine field of that order, which would split it.", "The remaining notes are on the crystal's structure and ground state.", "In our tests on five chlorides and bromides, the gap in r²SCAN with a U was up to 1.5 eV too narrow.", "r²SCAN+U+rVV10 can choose the wrong magnetic order, or give one to a crystal that really has none.", "With a U, an order of the d orbitals can distort a crystal far more than it really does."], "caution": "Some of these results are doubtful; see the notes after them.", "values": {"sites": {"K": {"Vzz_1e21_V_per_m2": -0.59, "asymmetry": 0.07, "isotope": "39K", "quadrupole_coupling_size_MHz": 0.866, "highest_NQR_line_MHz": 0.433}, "Cd": {"Vzz_1e21_V_per_m2": 1.93, "asymmetry": 0.7}, "V": {"Vzz_1e21_V_per_m2": 7.2, "asymmetry": 0.49, "isotope": "51V", "quadrupole_coupling_size_MHz": 9.05, "highest_NQR_line_MHz": 1.89}, "Cl1": {"Vzz_1e21_V_per_m2": -7.74, "asymmetry": 0.9, "Vzz_axis": "at 88° to its shortest bond (to V)", "isotope": "35Cl", "quadrupole_coupling_size_MHz": 15.3, "highest_NQR_line_MHz": 8.61}, "Cl2": {"Vzz_1e21_V_per_m2": -8.32, "asymmetry": 0.82, "Vzz_axis": "at 90° to its shortest bond (to V)", "isotope": "35Cl", "quadrupole_coupling_size_MHz": 16.4, "highest_NQR_line_MHz": 9.09}, "Cl3": {"Vzz_1e21_V_per_m2": -8.73, "asymmetry": 0.79, "Vzz_axis": "at 88° to its shortest bond (to V)", "isotope": "35Cl", "quadrupole_coupling_size_MHz": 17.3, "highest_NQR_line_MHz": 9.48}, "Cl4": {"Vzz_1e21_V_per_m2": -7.72, "asymmetry": 0.91, "Vzz_axis": "at 88° to its shortest bond (to V)", "isotope": "35Cl", "quadrupole_coupling_size_MHz": 15.3, "highest_NQR_line_MHz": 8.61}, "Cl5": {"Vzz_1e21_V_per_m2": -8.71, "asymmetry": 0.79, "Vzz_axis": "at 88° to its shortest bond (to V)", "isotope": "35Cl", "quadrupole_coupling_size_MHz": 17.2, "highest_NQR_line_MHz": 9.46}, "Cl6": {"Vzz_1e21_V_per_m2": -8.39, "asymmetry": 0.8, "Vzz_axis": "at 90° to its shortest bond (to V)", "isotope": "35Cl", "quadrupole_coupling_size_MHz": 16.6, "highest_NQR_line_MHz": 9.13}}}, "structure": {"cell": {"a": 6.564, "b": 11.344, "c": 13.128, "beta": 90.16}, "sites": [["K", "4a", 0, 0.0021, 0], ["Cd", "4a", 0.0001, 0.3328, 0.25], ["V", "4a", 0.0009, 0.3338, 0.75], ["Cl", "4a", 0.1278, 0.4859, 0.642], ["Cl", "4a", 0.1641, 0.1891, 0.6441], ["Cl", "4a", 0.2074, 0.1829, 0.1406], ["Cl", "4a", 0.2937, 0.3223, 0.8576], ["Cl", "4a", 0.3298, 0.3041, 0.3595], ["Cl", "4a", 0.3675, 0.0117, 0.3563]], "relaxed_in": "r²SCAN+U+rVV10 (U = 1 eV on V)", "starting_structure": "a calculated one from the Alexandria database"}, "ground_state": {"method": "r²SCAN+U+rVV10", "program": "dft", "energy_above_hull_meV_per_atom": 21, "magnetic_order": "antiferromagnetic"}, "notes_on_the_results": {"notes": ["By Löwdin's projections, Cl3's p orbital along the axis of Vzz holds 1.95 electrons, and the two across it 1.82 each on average; Cl5's p orbital along the axis of Vzz holds 1.95 electrons, and the two across it 1.82 each on average; Cl6's p orbital along the axis of Vzz holds 1.95 electrons, and the two across it 1.82 each on average. These counts move charge from anions to cations, so they compare only between sites with like neighbours, and to about 0.03 electron. In our tests an imbalance of under 0.2 electron followed the gradient poorly.", "Where the asymmetry is near 1, Vzz's sign and axis say little.", "The remaining notes are on the crystal's structure and ground state.", "The crystal's relaxation began in space group P-31c with 18 atoms in the primitive cell, and didn't keep that symmetry.", "The electrons with a U may settle in several states, and this is the lowest that a search found in this cell."]}, "run_times": {"this_property": ["r²SCAN+U+rVV10 single point with electric field gradients (36 atoms, 54 k-points, spin-polarised): 5.2 min on 16 vCPUs (Intel Xeon).", "r²SCAN+U+rVV10 single point (36 atoms, 54 k-points, spin-polarised): 4.0 min on 16 vCPUs (Intel Xeon).", "Together these used 2.5 vCPU-hours."]}}